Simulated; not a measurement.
{"formula": "BiInTe", "space_group": "Pnma", "property": "Bader charges", "method": {"name": "r²SCAN+rVV10, with Bader's analysis of the density", "program": "our DFT code", "known_error": "In our tests on over 100 crystals, our DFT code's and VASP's mean charges of an element differed by 0.01 e in the median, and by about 0.3 e at most, in perchlorates, where our DFT code's match a calculation with all the electrons."}, "notes": ["A Bader charge is not an oxidation state: in a salt it's usually smaller, and in an alloy it also counts how the atoms share the space.", "Our own script averages the atoms' charges, and gives any maximum of the density on a bond between two like atoms of a non-metal or metalloid to those atoms.", "The values leave out spin–orbit coupling.", "The remaining notes are on the crystal's structure and ground state.", "The ground state's two gaps alone don't show whether spin–orbit coupling has inverted the bands.", "Without spin–orbit coupling, the gap in r²SCAN+rVV10 of a compound of Pb, Bi or Po can be far wider than the real one, as it is in PbTe and Bi₂Te₃.", "With spin–orbit coupling a gap in r²SCAN+rVV10 is usually too narrow, unless the bands are inverted, so it needn't be nearer the real one than the gap without."], "values": {"mean_charges_e": {"Bi": 0.01, "In": 0.64, "Te": -0.65}, "mean_basin_volumes_Å3": {"Bi": 37.7, "In": 25.2, "Te": 40.7}}, "structure": {"cell": {"a": 17.416, "b": 4.414, "c": 5.393}, "sites": [["Bi", "4c", 0.0322, 0.25, 0.1655], ["In", "4c", 0.1699, 0.25, 0.8651], ["Te", "4c", 0.3261, 0.25, 0.0215]], "relaxed_in": "r²SCAN+rVV10", "starting_structure": "a calculated one from the Open Quantum Materials Database"}, "ground_state": {"method": "r²SCAN+rVV10", "program": "our DFT code", "energy_above_hull_meV_per_atom": 0, "magnetic_order": "none"}, "run_times": {"this_property": ["Our DFT code, r²SCAN+rVV10 single point with Bader charges (12 atoms, 112 k-points): 18 s on 4 vCPUs (AMD EPYC)."]}}